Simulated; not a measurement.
{"formula": "Sr2Si2Se5", "space_group": "P2_1/c", "property": "point defect", "of": {"defect": "Sb on Se's site", "site": ["Se", "4e", 0.0937, 0.0845, 0.9386]}, "method": {"name": "r²SCAN+rVV10 supercell at one k-point, searched from several starting structures in PBEsol, corrected for its size, and set against HSE06's band edges", "program": "VASP 6.6.1, with our DFT code for the band edges and the permittivity, and pydefect 0.10.1 for the correction", "known_error": "Twenty-four acceptors' levels were 0.26 eV from measured ones on average, and mostly too deep; formation energies were 0.5 eV off for Schottky and Frenkel pairs, nearly all in halides, and a like calculation of neutral oxygen vacancies was 0.8 eV off."}, "notes": ["Charges from +1 to −1 were calculated, in a supercell of 72 atoms whose images lie 12.0 Å apart. There, at one mean-value k-point, away from Γ, VASP relaxed twelve defect structures with PBEsol, and then, with r²SCAN+rVV10, the best at each charge that the defect held. A relaxation stops, often at its first step in the second functional, once it is predicted to gain under 4 meV more in the first or 8 meV in the second, and that gain is counted. One that runs out of steps may have up to 50 meV left. The size correction (after Kumagai and Oba) uses a static permittivity of 10.3 to 12.6 by axis. Of three sites it is on the one that is lowest at a charge of −1, by 0.51 and 0.88 eV in PBEsol. Its other charges were started only there, and on another site its levels may differ. Of the five sites that Se has, only three were calculated.", "The remaining notes are on the crystal's structure and ground state.", "The gap in r²SCAN+rVV10 is typically 20 to 30% too narrow, by our tests."], "caution": "Some of these results are doubtful; see the notes after them.", "structure": {"cell": {"a": 8.367, "b": 12.18, "c": 12.033, "beta": 130.97}, "sites": [["Sr", "4e", 0.0165, 0.1614, 0.4681], ["Sr", "4e", 0.4546, 0.6987, 0.521], ["Si", "4e", 0.161, 0.0507, 0.1583], ["Si", "4e", 0.49, 0.0174, 0.6911], ["Se", "4e", 0.0735, 0.2001, 0.2193], ["Se", "4e", 0.0937, 0.0845, 0.9386], ["Se", "4e", 0.2602, 0.5557, 0.9646], ["Se", "4e", 0.3311, 0.5086, 0.2872], ["Se", "4e", 0.4732, 0.7055, 0.7935]], "relaxed_in": "r²SCAN+rVV10", "starting_structure": "a guess, made by putting other elements into another crystal's structure, and relaxing or resizing it with learned potentials"}, "values": {"host_band_gap_eV": 2.85, "stable_charges": [1, 0, -1], "transition_levels": [{"charges": "+1/0", "above_valence_band_eV": 1.06, "below_conduction_band_eV": 1.79}, {"charges": "0/-1", "above_valence_band_eV": 1.29, "below_conduction_band_eV": 1.56}], "formation_energy_with_fermi_level_at_valence_band_top_eV": {"+1": 0.3, "0": 1.37, "-1": 2.65}, "formation_energy_with_fermi_level_in_mid_gap_eV": 1.23, "growth_for_these_energies": {"favours_the_defect": "most", "chemical_potentials_from_elements_at_0_K_eV": {"Sb": 0.0, "Se": -0.86}, "in_equilibrium_with": ["elemental Sb", "elemental Si", "solid Sr₂SiSe₄ from our own calculations"]}, "unpaired_electrons": {"+1": 0, "0": 1, "-1": 0}, "capture_of_a_carrier": {"charge_before": 0, "captures": "electron", "zero_phonon_line_eV": 1.56, "relaxation_energy_eV": 0.42, "mean_phonon_energy_meV": 26, "huang_rhys_factor": 16.5, "classical_barrier_to_nonradiative_capture_eV": 0.77, "emission_peak_if_radiative_eV": 1.14, "emission_width_at_300_K_eV": 0.36}}, "ground_state": {"method": "r²SCAN+rVV10", "program": "our DFT code", "energy_above_hull_meV_per_atom": 0, "magnetic_order": "none"}, "notes_on_the_results": {"notes": ["Aligned by the mean electrostatic potential, HSE06's valence-band top lies 0.31 eV below r²SCAN+rVV10's, and its conduction-band bottom 0.19 eV above r²SCAN+rVV10's, whose gap is 2.35 eV with the supercell's settings. Unless it is said below, a deep level stays put while those edges move, so its depth changes by that edge's shift.", "At a charge of −1, it has 2 Si at 2.49 to 2.53 Å, where Se had 2 Si at 2.31 to 2.35 Å, and lies 0.3 Å off the site. At a charge of 0, with one unpaired electron and 55% of the atoms' spin on one Sb, it has 2 Si at 2.55 to 2.59 Å, where Se had 2 Si at 2.31 to 2.35 Å, and lies 0.3 Å off the site. At a charge of +1, it has 2 Si at 2.58 to 2.64 Å and 1 Se at 2.67 Å, where Se had 2 Si at 2.31 to 2.35 Å, and one Se atom has moved 1.1 Å towards the defect's site.", "At a charge of 0 the defect can capture an electron from the conduction-band bottom, which frees 1.56 eV. The atoms then move, by 4.1 amu^½ Å in mass-weighted distance, and give 0.42 eV to phonons, so the emission peaks at 1.14 eV. Of that relaxation, 0.13 eV is the correction for the cell's size, mostly for the ions' polarisation beyond it. The motion and its forces are only those within the cell. By the forces that set off that motion, the phonons' mean energy is 26 meV, and so the Huang–Rhys factor is 17. That makes the band 0.25 eV wide at half its height in the cold, and 0.36 eV at 300 K. The two states' parabolas cross 0.77 eV up, which is the classical barrier to capture without light. Any error in HSE06's gap passes into these energies. Stiff modes rule the phonons' mean energy, so the Huang–Rhys factor is a lower bound. The electron is taken from its band's edge, though by this method it first traps itself in this crystal, by perhaps 0.22 eV, which would lower the zero-phonon line by as much. In our tests in GaN, this method's emission peaks were 0.15 to 0.9 eV too low.", "With the Fermi level less than 0.20 eV below the conduction-band bottom its energy is below zero, so it would form until it had pushed the Fermi level back.", "The charge 0 is stable by only 0.11 eV, which is within this method's error, so it may not be stable at all. Only the nearest neighbours are listed, so longer bonds may be left out. HSE06 often makes so wide a gap too narrow, by a few tenths of an eV or, in the widest, by over 2 eV, so levels may lie further from one edge or both than is given, and one just inside the true gap may be missed. The edges' error also passes into the formation energies of charged states, and of those with a shallow or localised carrier."]}, "run_times": {"this_property": ["Our DFT code, r²SCAN single point (36 atoms, 12 k-points): 27 s on 4 vCPUs (AMD EPYC).", "Our DFT code, r²SCAN single point (36 atoms, 54 k-points): 24 s on 16 vCPUs (AMD EPYC).", "Our DFT code, r²SCAN single point with band energies, 4 runs (36 atoms): from 17 s (12 k-points, bands at 15 k-points) to 50 s (12 k-points, bands at 55 k-points) on 16 vCPUs, summing to 2.3 min.", "Our DFT code, HSE06 single point with band energies (36 atoms, 8 k-points, bands at 6 k-points): 12 min on 32 vCPUs (Intel Xeon).", "Our DFT code, r²SCAN DFPT Γ-point phonons, permittivity and Born charges with their ground state (36 atoms, 24 k-points, further k-points of its own for the field's response): 7.5 min on 16 vCPUs (Intel Xeon).", "pydefect, finite-size charge corrections, 13 runs: 2 to 3 s each on 4 vCPUs, summing to 29 s.", "Its runs, timed or not, include those on the perfect crystal, and any on an element, but not those behind its hull of competing phases."]}}